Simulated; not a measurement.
{"formula": "CaYPtGa", "space_group": "Amm2", "property": "electric field gradients and quadrupole couplings", "method": {"name": "r²SCAN", "program": "dft", "known_error": "These runs use's own PAW data, which differ from the ground state's."}, "notes": ["The gradients are for atoms at rest. Vzz is the tensor's principal value of largest size. A coupling is the size of eQVzz/h, for the isotope's tabulated quadrupole moment Q (Stone, IAEA, INDC(NDS)-0833, 2021).", "Spin–orbit coupling is left out, which can move the gradients at and beside Pt. In our tests it moved some heavy elements' by next to nothing, and Bi's in Bi₂Se₃ by over half.", "We haven't compared a gradient at Pt with measurement, so the known error doesn't cover it."], "caution": "Some of these results are doubtful; see the notes after them.", "values": {"sites": {"Ca": {"Vzz_1e21_V_per_m2": -1.87, "asymmetry": 0.39, "isotope": "43Ca", "quadrupole_coupling_size_MHz": 1.85, "highest_NQR_line_MHz": 0.39}, "Y": {"Vzz_1e21_V_per_m2": -5.36, "asymmetry": 0.3}, "Pt": {"Vzz_1e21_V_per_m2": 33.2, "asymmetry": 0.69, "Vzz_axis": "along b"}, "Ga": {"Vzz_1e21_V_per_m2": -6.74, "asymmetry": 0.79, "isotope": "69Ga", "quadrupole_coupling_size_MHz": 27.9, "highest_NQR_line_MHz": 15.3}}}, "structure": {"cell": {"a": 4.102, "b": 4.015, "c": 11.468}, "sites": [["Ca", "2a", 0, 0, 0], ["Y", "2b", 0.5, 0, 0.2907], ["Pt", "2a", 0, 0, 0.7276], ["Ga", "2b", 0.5, 0, 0.5838]], "relaxed_in": "r²SCAN", "starting_structure": "a calculated one from the Alexandria database"}, "ground_state": {"method": "r²SCAN", "program": "dft", "energy_above_hull_meV_per_atom": 70, "magnetic_order": "none"}, "notes_on_the_results": {"notes": ["By Löwdin's projections in the DFT code, Pt's d orbitals hold 9.04 electrons, and dxy + dx²−y² − (dxz + dyz)/2 − dz² is −0.06, with z along the axis of Vzz. These counts move charge from anions to cations, so they compare only between sites with like neighbours, and to about 0.03 electron. A positive imbalance makes Vzz more positive, but uneven p orbitals, which aren't counted, often outweigh it.", "The gradient at Pt is what is left of large parts that cancel.", "At Ca, Y and Ga, a coarser mesh of k-points may change the gradient by up to a quarter, or by 0.04 × 10²¹ V/m² where it is small."]}, "run_times": {"this_property": ["r²SCAN single point with electric field gradients (4 atoms, 11,172 k-points): 3.3 min on 4 vCPUs (Intel Xeon).", "r²SCAN single point with electric field gradients on a coarser k-mesh as a check (4 atoms, 4,200 k-points): 2.0 min on 4 vCPUs (Intel Xeon).", "r²SCAN single point (4 atoms, 2,304 k-points): 34 s on 4 vCPUs (AMD EPYC).", "Together these used 24 vCPU-minutes."]}}